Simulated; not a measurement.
{"formula": "HoNiSb", "space_group": "F-43m", "property": "an insulator's quasiparticle gap, as photoemission measures it", "method": {"name": "G₀W₀, starting from the crystal as relaxed in r²SCAN", "program": "dft", "settings": {"start": "HSE06"}, "as_run": ["G₀W₀ from HSE06, by the DFT code, on the structure that r²SCAN relaxed in the DFT code, with the screening's full dependence on frequency and without spin–orbit coupling or phonons."], "by_quantity": ["band gap, least direct gap: G₀W₀ from HSE06"], "in_general": "One step of many-body perturbation theory corrects a starting functional's band edges for screened exchange and correlation. Excitons, phonons and spin–orbit coupling, which usually lower absorption edges, are left out. Started from r²SCAN it averaged 0.1 eV above 24 simple solids' measured gaps, and started from HSE06 0.3, scattering by 0.2. Those tests extrapolated the basis, where this calculation takes the DFT code's correction for it, and their errors needn't hold where compact d or f levels form a band edge. The DFT code calculates the quasiparticle levels. Our own scripts extrapolate them in k-points, apply the DFT code's correction for the incomplete basis, interpolate the corrections onto the crystal's denser bands, and for heavy atoms may estimate spin–orbit coupling from its effect in r²SCAN.", "caveats": ["Our PAW files hold the 4f electrons of Ho in the core, as those of a trivalent ion, so its 4f moments and levels are left out unless a method treats that shell by name."]}, "notes": ["G₀W₀ from HSE06, by the DFT code, on the structure that r²SCAN relaxed in the DFT code, with the screening's full dependence on frequency and without spin–orbit coupling or phonons."], "caution": "Some of these results are doubtful; see the notes after them.", "values": {"band_gap_by_G₀W₀_from_HSE06_in_eV": 0.65, "least_direct_gap_by_G₀W₀_from_HSE06_in_eV": 1.58, "excess_of_the_least_direct_gap_over_the_band_gap_by_G₀W₀_from_HSE06_in_eV": 0.93}, "structure": {"cell": {"a": 6.286}, "sites": [["Ho", "4a", 0, 0, 0], ["Ni", "4c", 0.25, 0.25, 0.25], ["Sb", "4b", 0.5, 0.5, 0.5]], "relaxed_in": "r²SCAN", "starting_structure": "a measured one from the Crystallography Open Database"}, "notes_on_the_results": {"notes": ["Band gap by G₀W₀: 0.65 eV, indirect, from Γ to X. The least direct gap is 1.58 eV, at a point near k = (0.14, 0.04, 0.01). Here k is in the reciprocal axes of the conventional cell.", "In HSE06, G₀W₀'s two edge states lie 0.44 eV apart. With bare exact exchange in place of HSE06's exchange and correlation they would lie 2.6 eV apart, so screening takes back 1.9 eV. The quasiparticles' weights Z are 0.79 at the top and 0.75 at the bottom.", "Convergence: 216 k-points, with the screening and the empty bands cut off at 100 eV, give an unconverged 0.98 eV between the final edge states. Extrapolating the mesh, from 128 and 216 points, changes that by 0.00 eV. The DFT code's own correction for the incomplete basis, taken from two further runs on that finer mesh, one without it and one with it and with the program's own choice of bands and screening cutoff, changes those states' separation by −0.32 eV. The numerical error is about ±0.25 eV, mostly from the basis. That error's share from the basis isn't measured for this crystal, but is taken as 40% of the correction, and at least 0.25 eV.", "The compact d levels of Ni converge very slowly with the basis in GW, so where they form a band edge, the gap rests on the DFT code's correction for that basis, and may be off by a few tenths of an eV. If the gap lies between d levels of Ni, it is among the least sure in GW, and two starts can differ by over 0.5 eV. The 4f electrons of Ho are held in the core, so this is the gap between the other bands, and any 4f level inside it is missed. Spin–orbit coupling on Sb can narrow the gap by tenths of an eV or more where its p or d states form a band edge, above all a degenerate one."], "on_the_method": {"caveats": ["The compact d levels of Ni converge very slowly with the basis in GW, so where they form a band edge, the gap rests on the DFT code's correction for that basis, and may be off by a few tenths of an eV.", "The numerical error is about ±0.25 eV, mostly from the basis. That error's share from the basis isn't measured for this crystal, but is taken as 40% of the correction, and at least 0.25 eV."], "uncertainty_of_the_calculation": {"band gap": "0.25 eV"}}}, "run_times": {"this_calculation": ["G₀W₀@HSE06 quasiparticle energies with their ground state, 2 runs (3 atoms, 163 bands, 100 eV screening cutoff): 78 s (128 k-points) and 4.5 min (6×6×6 k-mesh) on 4 vCPUs.", "G₀W₀@HSE06 quasiparticle energies without the basis correction, with their ground state (3 atoms, 6×6×6 k-mesh, 163 bands, 100 eV screening cutoff): 2.1 min on 4 vCPUs (Intel Xeon).", "G₀W₀@HSE06 quasiparticle energies with the basis correction, with their ground state (3 atoms, 6×6×6 k-mesh, 119 bands, 100 eV screening cutoff): 2.0 min on 4 vCPUs (Intel Xeon).", "r²SCAN single point with band energies (3 atoms, 7×7×7 k-mesh, bands at 18 k-points): 4 s on 4 vCPUs (Intel Xeon).", "Together these used 40 vCPU-minutes."]}}